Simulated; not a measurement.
{"formula": "LaYAg2Sn2", "space_group": "P3m1", "property": "surface energy and work function", "of": {"face": "(1 0 -1 2)", "terminations": ["Sn, with LaYAg at 0.67 Å beneath it as cut", "Ag, with Sn at 0.24 Å beneath it as cut"]}, "method": {"name": "r²SCAN on a slab", "program": "dft", "known_error": "In our r²SCAN tests, work functions were 0.2 eV too low on average and up to 0.7 (37 faces of 16 crystals), and five elements' mean surface energies within 21% of measurement; compounds' are untested."}, "notes": ["The surface stress is rough: in our test on one face of a metal, it went from 0.8 to 1.9 N/m with the mesh and the thickness.", "The slab's two sides differ, so its energy and stress are their means, and any pair of numbers is in the order of the terminations.", "The slab is bare and stoichiometric. A learned potential (PET-OMat) chose its cut and starting positions, from which r²SCAN relaxed it, with its middle held. A reconstruction may have been missed, and no other thickness was tried.", "The values leave out spin–orbit coupling."], "structure": {"cell": {"a": 4.753, "c": 7.761}, "sites": [["La", "1a", 0, 0, 0], ["Y", "1a", 0, 0, 0.4971], ["Ag", "1b", "1/3", "2/3", 0.3199], ["Ag", "1c", "2/3", "1/3", 0.7715], ["Sn", "1b", "1/3", "2/3", 0.7092], ["Sn", "1c", "2/3", "1/3", 0.229]], "relaxed_in": "r²SCAN", "starting_structure": "a calculated one from the Open Quantum Materials Database", "slab": {"atoms": 30, "thickness_A": 14.1, "surface_cell": {"a": 4.75, "b": 11.31, "gamma": 90.0}}}, "values": {"mean_surface_energy_J_per_m2": 0.99, "work_function_eV": [3.94, 3.58], "mean_tensile_surface_stress_averaged_over_directions_N_per_m": 0.7, "outer_atoms_move_out_from_slab_middle_A": [{"Sn": -0.09}, {"Ag": -0.62}]}, "ground_state": {"method": "r²SCAN", "program": "dft", "energy_above_hull_meV_per_atom": 1, "magnetic_order": "none"}, "notes_on_the_results": {"notes": ["The cut breaks 7.4 Ag–Sn (2.79 to 3.55 Å), 7.4 La–Ag (3.27 to 3.70 Å), 7.4 Y–Sn (3.20 to 3.44 Å), 3.7 La–Sn (3.27 to 3.55 Å), 3.7 La–Y (3.86 to 3.90 Å) and 3.7 Y–Ag (3.07 to 3.47 Å) bonds per nm², for the two new faces together.", "Another cut of this face gives 1.05 J/m², as the mean of its two sides."]}, "run_times": {"this_property": ["The learned potential PET-OMat, first guess at the structure, which DFT may not use (6 atoms): 13 s on 4 vCPUs (AMD EPYC).", "The learned potential PET-OMat, screening and relaxations of candidate slabs, 3 runs (at most 112 atoms): from 28 s (1 face) to 2.9 min (12 faces) on 16 vCPUs, summing to 4.2 min.", "r²SCAN relaxation in a fixed cell, 7 runs (cell with vacuum): from 21 s (12 atoms, 64 k-points, 5 steps) to 3.5 min (30 atoms, 32 k-points, 5 steps) on 16 vCPUs, summing to 12 min.", "r²SCAN single point, 8 runs: from 40 s (12 atoms, 756 k-points) to 2.6 min (60 atoms, 30 k-points, cell with vacuum) on 16 vCPUs, summing to 12 min.", "r²SCAN single point, 4 runs: from 19 s (6 atoms, 1,296 k-points) to 90 s (6 atoms, 1,380 k-points) on 4 vCPUs (AMD EPYC), summing to 3.7 min.", "Together these used 7.8 vCPU-hours.", "These runs were for 7 cuts of its faces together."]}}